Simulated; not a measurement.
{"step": "SiCl2SiCl3* → SiCl3* + SiCl2*", "face": "C54-TiSi₂(131)", "about": "Part of a network of reactions for the thermal atomic layer deposition of TiSi2 on itself. The slab was cut from the crystal at rev-vdW-DF2's lattice (a = 4.805, b = 8.267, c = 8.541 Å), and is 7.5 Å thick, with its lowest 50% of atoms held and Si and Ti outermost. In rev-vdW-DF2 its surface energy is 10% above that of the lowest face that was tried, (111), at chemical potentials midway between those of the film's equilibria with its two neighbouring solids. In rev-vdW-DF2's tests of this slab with Cl, CO and an adatom, a finer k-mesh than the energies' moved an energy of adsorption by up to 0.01 eV (0.8%), a wider cell (where the site was the same) by 0.008 eV (0.5%), and more held layers by 0.01 eV (0.7%), where the percentages are of those energies' mean size. By rev-vdW-DF2's static energies this ending would take up more Si even at the film's Si-poor limit, so a lone fragment here binds to a face that would probably be partly covered. The film is taken to be this form of the crystal, though it may grow in another, or be amorphous.", "method": "Plane-wave PAW DFT in our DFT code. rev-vdW-DF2 made the structures and vibrations, from starts that learned potentials proposed, and r²SCAN+rVV10, optB88-vdW and RPBE are single points on those structures. optB88-vdW is close kin to rev-vdW-DF2, so their agreement shows little, and RPBE has no dispersion, so it binds large fragments too weakly. A star marks what is adsorbed. Each fragment is alone in its cell on a clean face, where a film that grows is crowded and rough. Energies are electronic, with no zero-point energy unless they say so. The slab is Ti24Si48, with its lowest 36 atoms held, in a cell of 1.11 nm² by 25 Å, with a dipole correction. Its k-mesh is 2×2 shifted for structures and 3×3 shifted for energies, which are extrapolated from a Gaussian smearing of 0.2 eV. Each energy had a search for lower electronic states. rev-vdW-DF2's also tested for a magnet, and the other methods have spin only where it found one. Reactants and products are each at their lowest found, and apart, from runs that aren't among those timed here.", "search": "The learned potential PET-MAD began 36 scans and 80 guesses with the bonds half made, and refined the lowest.", "known_errors": ["Against 9 binding energies of H, O and small molecules on Ru, Rh and Ir, derived from measurements, the mean absolute error was 0.33 eV (29% of the mean size) in rev-vdW-DF2, 0.49 (43%) in r²SCAN+rVV10, 0.33 (29%) in optB88-vdW and 0.29 (25%) in RPBE. In rev-vdW-DF2, all of them were too strong. RPBE's error is mostly that of NH₃ and two alkanes, which it binds too weakly or not at all. In rev-vdW-DF2, 7 differences between them of over 0.2 eV (0.61 on average) were 25% off, and 100% had the right sign. So rev-vdW-DF2 missed our pass mark (0.2 eV and 25%, with differences under 50% off and 85% right in sign). Trends between faces are barely tested. No measured case had a halogen, a precursor or a large ligand, or was on Mo or a compound.", "A random 162 steps were searched again on PET-MAD alone, about three times as hard and from another seed. In rev-vdW-DF2 its top was over 0.1 eV lower (about 14% of a typical barrier) in 24, and that much higher in 11. Only 10 of the lower ones were converged saddles that lead to the products, and those were at most 0.5 eV lower.", "As a test of the program alone, VASP made r²SCAN+rVV10 single points on the same structures for 1099 steps of smaller fragments without spin. Its barriers differed from our DFT code's by a mean 0.004 eV (0.6% of their mean size), and by at most 0.03."], "outcome": "Its barrier is unknown, which doesn't show that the step is slow. The search with the potential found no path from these reactants to these products.", "reaction_energy_eV": {"rev-vdW-DF2": -1.57, "r²SCAN+rVV10": -1.66, "optB88-vdW": -1.43, "RPBE": -1.28, "range": "0.38 eV, 26% of their mean size (0.23 eV without RPBE)", "signs": "agree"}, "run_times": ["a search for a fragment's poses with the learned potential PET-MAD (79 atoms): 690 s on 16 vCPUs (Intel Xeon).", "a search for a step's saddles with the learned potential PET-MAD (79 atoms): 3,296 s on 16 vCPUs (Intel Xeon)."]}